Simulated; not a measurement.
{"formula": "Cs2U3O8(TeO3)2", "space_group": "P-1", "property": "electric field gradients and quadrupole couplings", "method": {"name": "r²SCAN", "program": "dft", "known_error": "In our tests on 74 crystals, 83 quadrupole couplings of various elements lay typically 10% from the measured ones, and within 25% four times in five, though small ones can be far off."}, "notes": ["The gradients are for atoms at rest. Vzz is the tensor's principal value of largest size. A coupling is the size of eQVzz/h, for the isotope's tabulated quadrupole moment Q (Stone, IAEA, INDC(NDS)-0833, 2021). A site's number counts its element's sites in the structure's order. The gradients are calculated with harder PAW data than usual, which can change the gradients at elements other than U by about a tenth.", "Spin–orbit coupling is left out, which can move the gradients at and beside U and Te. In our tests it moved some heavy elements' by next to nothing, and Bi's in Bi₂Se₃ by over half.", "The remaining notes are on the crystal's structure and ground state.", "Where empty 5f levels set the gap, that in r²SCAN can be far narrower than a hybrid functional's, and we haven't tested it against measurement.", "With spin–orbit coupling a gap in r²SCAN is usually too narrow, so it needn't be nearer the real one than the gap without."], "caution": "Some of these results are doubtful; see the notes after them.", "values": {"sites": {"Cs": {"Vzz_1e21_V_per_m2": 4.14, "asymmetry": 0.99, "isotope": "133Cs", "quadrupole_coupling_size_MHz": 0.344, "highest_NQR_line_MHz": 0.066}, "U1": {"Vzz_1e21_V_per_m2": -92.5, "asymmetry": 0.57, "Vzz_axis": "at 90° to its shortest bond (to O)"}, "U2": {"Vzz_1e21_V_per_m2": 82.5, "asymmetry": 0.17, "Vzz_axis": "towards a neighbouring O"}, "Te": {"Vzz_1e21_V_per_m2": -48.9, "asymmetry": 0.22}, "O1": {"Vzz_1e21_V_per_m2": 9.99, "asymmetry": 0.28, "isotope": "17O", "quadrupole_coupling_size_MHz": 6.18, "highest_NQR_line_MHz": 1.83}, "O2": {"Vzz_1e21_V_per_m2": -1.49, "asymmetry": 0.55, "isotope": "17O", "quadrupole_coupling_size_MHz": 0.922, "highest_NQR_line_MHz": 0.263}, "O3": {"Vzz_1e21_V_per_m2": 10.4, "asymmetry": 0.26, "isotope": "17O", "quadrupole_coupling_size_MHz": 6.42, "highest_NQR_line_MHz": 1.9}, "O4": {"Vzz_1e21_V_per_m2": -3.69, "asymmetry": 0.04, "isotope": "17O", "quadrupole_coupling_size_MHz": 2.28, "highest_NQR_line_MHz": 0.684}, "O5": {"Vzz_1e21_V_per_m2": 10.7, "asymmetry": 0.28, "isotope": "17O", "quadrupole_coupling_size_MHz": 6.62, "highest_NQR_line_MHz": 1.96}, "O6": {"Vzz_1e21_V_per_m2": 1.32, "asymmetry": 0.26, "isotope": "17O", "quadrupole_coupling_size_MHz": 0.815, "highest_NQR_line_MHz": 0.241}, "O7": {"Vzz_1e21_V_per_m2": 1.03, "asymmetry": 0.55, "isotope": "17O", "quadrupole_coupling_size_MHz": 0.639, "highest_NQR_line_MHz": 0.182}}}, "structure": {"cell": {"a": 7.017, "b": 7.662, "c": 8.616, "alpha": 110.48, "beta": 100.01, "gamma": 99.36}, "sites": [["Cs", "2i", 0.2964, 0.63, 0.1797], ["U", "1a", 0, 0, 0], ["U", "2i", 0.3983, 0.8213, 0.7713], ["Te", "2i", 0.1507, 0.3222, 0.4692], ["O", "2i", 0.033, 0.7722, 0.7461], ["O", "2i", 0.0388, 0.1898, 0.9199], ["O", "2i", 0.2013, 0.581, 0.4991], ["O", "2i", 0.3192, 0.9921, 0.0258], ["O", "2i", 0.3582, 0.2573, 0.3701], ["O", "2i", 0.3742, 0.0046, 0.6876], ["O", "2i", 0.3999, 0.6186, 0.8364]], "relaxed_in": "r²SCAN", "starting_structure": "a measured one from the Crystallography Open Database"}, "ground_state": {"method": "r²SCAN", "program": "dft", "energy_above_hull_meV_per_atom": 0, "magnetic_order": "none"}, "notes_on_the_results": {"notes": ["Where the asymmetry is near 1, Vzz's sign and axis say little."]}, "run_times": {"this_property": ["r²SCAN single point with electric field gradients (21 atoms, 112 k-points, 800 eV cutoff): 1.9 min on 16 vCPUs (AMD EPYC)."]}}